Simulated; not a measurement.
{"formula": "SrMnRhO6", "space_group": "P312", "property": "relaxed structure and formation energy", "method": {"name": "r²SCAN", "program": "dft", "known_error": "On oxides and halides in our tests, it missed measured formation enthalpies by 0.07 eV per atom and volumes by 1% on average. Its competing phases and elements may have used any of our builds. Put on one zero, their energies agreed within 0.13 meV per atom in nine of ten, but about one magnetic run in fifty ended in another state."}, "notes": ["A learned potential took the relaxation's first steps, and DFT finished it. No distortion of lower symmetry was looked for, except any that an order of spins or orbitals brings, so the crystal may be unstable against one.", "The hull is built from a list of measured and predicted phases of these elements, in the same method. Most of those were relaxed by a learned potential and then loosely by DFT, which in a few left the potential's cell as it was.", "In our tests the cohesive energies of 22 transition metals missed by 0.4 eV per atom on average, and a compound carries its elements' errors in proportion.", "Our list of phases has no other structure of this formula, so none was compared.", "The calculation leaves out spin–orbit coupling, which is strong on Rh, and can change or remove the moments, and with them the order and any gap.", "r²SCAN can choose the wrong magnetic order, or give one to a crystal that really has none."], "caution": "Some of these results are doubtful; see the notes after them.", "structure": {"cell": {"a": 5.054, "c": 5.34}, "sites": [["Sr", "1a", 0, 0, 0], ["Mn", "1d", "1/3", "2/3", 0.5], ["Rh", "1f", "2/3", "1/3", 0.5], ["O", "6l", 0.0074, 0.3835, 0.6963]], "relaxed_in": "r²SCAN", "before_relaxation": {"source": "a calculated one from the Alexandria database", "space_group": "P312", "cell": {"a": 5.148, "c": 5.402}, "sites": [["Sr", "1a", 0, 0, 0], ["Mn", "1d", "1/3", "2/3", 0.5], ["Rh", "1f", "2/3", "1/3", 0.5], ["O", "6l", 0.0055, 0.3811, 0.699]]}}, "values": {"formation_energy_eV_per_atom": -1.703, "energy_above_hull_meV_per_atom": 80, "cohesive_energy_eV_per_atom": 4.76, "band_gap_eV": 0.06, "gap_is_direct": false, "least_direct_gap_eV": 0.39, "density_g_per_cm3": 4.8, "volume_Å3_per_atom": 13.13, "magnetic_order": "ferrimagnetic", "kind_of_order_is_decided_in_this_method": true, "net_moment_μB_per_formula_unit": 0.0, "dimensions_of_bonding": 3, "is_polar": false, "nearest_neighbours_Å": {"Mn–O": 1.87, "Rh–O": 1.92, "Sr–O": 2.51}, "neighbours": {"Sr": "6 O at 2.51 Å [SrO₆ octahedron, angles 83 to 98°]", "Mn": "6 O at 1.87 Å [MnO₆ octahedron, angles 81 to 97°]", "Rh": "6 O at 1.92 Å [RhO₆ octahedron, angles 78 to 97°]", "O": "1 Mn at 1.87 Å, 1 Rh at 1.92 Å (Mn–O–Rh 101°) and 1 Sr at 2.51 Å"}, "shortest_distances_of_other_pairs_Å": {"Mn–Rh": 2.92, "Sr–Mn": 3.96, "Sr–Rh": 3.96}, "lowest_mixture_of_other_formulas": [{"formula": "SrMnO3", "space_group": "C222_1", "share_of_atoms": 0.556, "formation_energy_eV_per_atom": -2.631, "structure_is_from": "the Materials Project"}, {"formula": "RhO2", "space_group": "P4_2/mnm", "share_of_atoms": 0.333, "formation_energy_eV_per_atom": -0.956, "structure_is_from": "the Materials Project"}, {"formula": "O2", "space_group": "C2/m", "share_of_atoms": 0.111, "formation_energy_eV_per_atom": -0.028, "structure_is_from": "the Materials Project"}], "energy_above_that_mixture_meV_per_atom": 80}, "notes_on_the_results": {"notes": ["Through its 6 O, Sr shares corners with 6 Mn and 6 Rh. Through its 6 O, Mn shares edges with 3 Rh, and corners with 6 Sr. Through its 6 O, Rh shares edges with 3 Mn, and corners with 6 Sr.", "The formation energy is relative to fcc Sr (ferromagnetic in r²SCAN, unlike the real metal; the moments lower that metal by about 8 meV per Sr atom), antiferromagnetic δ-Mn (lower in r²SCAN than its usual form), fcc Rh and O₂ molecules.", "The band gap is indirect, from a point near k = (0.67, −0.33, 0.03) to Γ. Both edges of the gap belong to the spin of the positive moments. The least direct gap within one spin lies at a point near k = (0.66, −0.33, 0.04). Here k is in the reciprocal axes of the conventional cell.", "Without a U, the gap in r²SCAN of a compound with moments on an open d shell can be several times too narrow."]}, "run_times": {"relaxation_and_ground_state": ["The learned potential PET-OMat, first guess at the structure, which DFT may not use (9 atoms): 9 s on 4 vCPUs (AMD EPYC).", "r²SCAN single point, 12 runs: from 9 s (9 atoms, 81 k-points, spin-polarised) to 18 s (18 atoms, 108 k-points, spin-polarised, light settings) on 4 vCPUs (AMD EPYC), summing to 2.6 min.", "r²SCAN single point, 9 runs (spin-polarised): from 10 s (18 atoms, 96 k-points, light settings) to 18 s (18 atoms, 500 k-points) on 16 vCPUs (AMD EPYC), summing to 2.1 min.", "r²SCAN relaxation, 5 runs: from 10 s (9 atoms, 6×6×6 k-mesh, spin-polarised, 6 steps) to 25 s (9 atoms, 448 k-points, spin-polarised, 6 steps) on 16 vCPUs (AMD EPYC), summing to 80 s.", "r²SCAN single point with band energies, 3 runs (9 atoms, 10×10×10 k-mesh, spin-polarised): from 19 s (bands at 24 k-points) to 28 s (bands at 233 k-points) on 16 vCPUs (AMD EPYC), summing to 68 s.", "Together these used 84 vCPU-minutes."]}}